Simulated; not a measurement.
{"formula": "RbPu(CO3)2", "space_group": "C2/c", "property": "band gap", "method": {"name": "HSE06, without phonons or spin–orbit coupling", "program": "dft", "known_error": "We have no test on such magnets, and in our tests on four magnetic dioxides of actinides HSE06 missed the measured gap by 0.3 eV on average."}, "notes": ["Whether the gap is direct is judged in the zone of the magnetic cell, which is twice as large as the crystal's primitive cell and folds its bands.", "Spin–orbit coupling, which is left out, splits a partly filled f shell, and may change this gap markedly.", "The remaining notes are on the crystal's structure and ground state.", "A partly filled 5f shell has several states in r²SCAN, and a calculation can end in one that is up to 0.1 eV per atom above the lowest, with another gap and another ranking of the magnetic orders.", "r²SCAN puts the filled 5f levels of plutonium too high and the empty ones too low, so the real gap may be much wider than r²SCAN's, as it was by 1.5 to 2 eV in our tests of three dioxides.", "r²SCAN can choose the wrong magnetic order, or give one to a crystal that really has none."], "caution": "The crystal's structure or ground state is in some doubt; see the notes after the results.", "values": {"band_gap_eV": 3.63, "gap_type": "direct", "least_direct_gap_eV": 3.63, "band_gap_with_spin_orbit_eV": null}, "structure": {"cell": {"a": 8.893, "b": 9.773, "c": 7.149, "beta": 111.04}, "sites": [["Rb", "4e", 0, 0.118, 0.25], ["Pu", "4e", 0, 0.6068, 0.25], ["C", "8f", 0.2262, 0.382, 0.2546], ["O", "8f", 0.0865, 0.3821, 0.1092], ["O", "8f", 0.1749, 0.2159, 0.7244], ["O", "8f", 0.2424, 0.0172, 0.6226]], "relaxed_in": "r²SCAN", "starting_structure": "a calculated one from the Alexandria database"}, "ground_state": {"method": "r²SCAN", "program": "dft", "energy_above_hull_meV_per_atom": 0, "band_gap_eV": 0.91, "band_gap_with_spin_orbit_eV": 0.79, "magnetic_order": "antiferromagnetic"}, "notes_on_the_results": {"notes": ["HSE06 with spin–orbit coupling isn't set up here for magnets. The change that the coupling makes in r²SCAN would leave a gap of 3.51 eV, but what it does to this partly filled shell there needn't hold in HSE06.", "The remaining notes are on the crystal's structure and ground state.", "The ground state's moments on plutonium are the spins alone, without the orbital moments that spin–orbit coupling brings. The real moments on plutonium, and their order, may be quite different, or they may vanish.", "The ground state's band edges weren't searched for again with spin–orbit coupling, so its gap with that may be too wide."]}, "run_times": {"this_property": ["HSE06 single point with band energies, 2 runs (40 atoms, 20 k-points, bands at 7 k-points, spin-polarised): 13 to 22 min each on 32 vCPUs (Intel Xeon).", "PBEsol+U single point, 2 runs (40 atoms, 6 k-points, spin-polarised): 22 to 30 s each on 4 vCPUs (Intel Xeon).", "PBEsol+U search for the lowest filling of the orbitals (40 atoms, 6 k-points, spin-polarised, light settings): 1.8 min on 4 vCPUs (Intel Xeon).", "Together these used 19 vCPU-hours."]}}